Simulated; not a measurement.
{"formula": "Nb3AuSn", "space_group": "P2_1/m", "property": "relaxed structure and formation energy", "method": {"name": "r²SCAN", "program": "our DFT code", "known_error": "On alloys and other crystals with few anions or none in our tests, it missed measured formation enthalpies by 0.05 eV per atom and volumes by 1.5% on average. Its competing phases and elements may have used any of our builds. Put on one zero, their energies agreed within 0.13 meV per atom in nine of ten, but about one magnetic run in fifty ended in another state."}, "notes": ["A learned potential took the relaxation's first steps, and DFT finished it. No distortion of lower symmetry was looked for, except any that an order of spins or orbitals brings, so the crystal may be unstable against one.", "The values with spin–orbit coupling rest on a further run, with no atom moved. All the others leave it out. In our tests on six compounds, our DFT code and VASP differed by 0.01 eV per atom on average in the coupling's effect on the formation energy.", "The hull is built from a list of measured and predicted phases of these elements, in the same method. Most of those were relaxed by a learned potential and then loosely by DFT, which in a few left the potential's cell as it was.", "In our tests the cohesive energies of 22 transition metals missed by 0.4 eV per atom on average, and a compound carries its elements' errors in proportion.", "The states at the Fermi level are averaged over about 0.1 eV.", "A label such as Nb1 counts that element's sites, in the structure's order.", "The formation energy is relative to bcc Nb, fcc Au and grey Sn.", "Our list of phases has no other structure of this formula, so none was compared.", "r²SCAN puts grey tin, the reference for Sn, about 0.1 eV per atom too far below white tin, the metal (against the real difference in Mehl et al., arXiv:2010.07168). So a metal's formation energy can be about 0.1 eV too high for each Sn atom, as our fit to measured intermetallics also finds, with a wide scatter. That changes its energy above the hull only where elemental Sn is a competing phase."], "structure": {"cell": {"a": 6.999, "b": 3.64, "c": 7.272, "beta": 92.92}, "sites": [["Nb", "2e", 0.03, 0.25, 0.1526], ["Nb", "2e", 0.2542, 0.25, 0.745], ["Nb", "2e", 0.4591, 0.25, 0.3492], ["Au", "2e", 0.8533, 0.25, 0.5469], ["Sn", "2e", 0.667, 0.25, 0.9412]], "relaxed_in": "r²SCAN", "before_relaxation": {"source": "a calculated one from the Alexandria database", "space_group": "P2_1/m", "cell": {"a": 7.05, "b": 3.644, "c": 7.337, "beta": 92.87}, "sites": [["Nb", "2e", 0.0291, 0.25, 0.1522], ["Nb", "2e", 0.2549, 0.25, 0.7461], ["Nb", "2e", 0.4592, 0.25, 0.3503], ["Au", "2e", 0.8525, 0.25, 0.5469], ["Sn", "2e", 0.6671, 0.25, 0.9406]]}}, "values": {"formation_energy_eV_per_atom": -0.117, "energy_above_hull_meV_per_atom": 95, "cohesive_energy_eV_per_atom": 5.31, "band_gap_eV": 0.0, "states_at_fermi_level_per_eV_per_atom": 0.54, "unenhanced_sommerfeld_coefficient_mJ_per_K2_per_mol_of_atoms": 1.26, "density_g_per_cm3": 10.67, "volume_Å3_per_atom": 18.5, "magnetic_order": "none", "formation_energy_with_spin_orbit_eV_per_atom": -0.133, "band_gap_with_spin_orbit_eV": 0.0, "states_at_fermi_level_with_spin_orbit_per_eV_per_atom": 0.54, "dimensions_of_bonding": 3, "is_polar": false, "nearest_neighbours_Å": {"Nb–Nb": 2.82, "Au–Au": 2.85, "Nb–Sn": 2.89}, "neighbours": {"Nb1": "6 Nb (4 at 2.82 to 2.88 and 2 at 3.26 to 3.42 Å), 3 Sn at 2.90 Å and 3 Au (2 at 2.93 and 1 at 3.18 Å)", "Nb2": "6 Nb (4 at 2.82, 1 at 3.28 and 1 at 3.42 Å), 3 Au (2 at 2.87 and 1 at 3.09 Å) and 3 Sn (2 at 2.95 and 1 at 3.16 Å)", "Nb3": "6 Nb (4 at 2.82 to 2.88 and 2 at 3.26 to 3.28 Å), 3 Sn (2 at 2.89 and 1 at 3.37 Å) and 3 Au (2 at 2.97 and 1 at 3.05 Å)", "Au": "2 Au at 2.85 Å, 9 Nb at 2.87 to 3.18 Å and 1 Sn at 3.21 Å", "Sn": "9 Nb at 2.89 to 3.37 Å, 2 Sn at 3.12 Å and 1 Au at 3.21 Å"}, "lowest_mixture_of_other_formulas": [{"formula": "Nb2AuSn", "space_group": "I4/mmm", "share_of_atoms": 0.48, "formation_energy_eV_per_atom": -0.21, "structure_is_from": "Alexandria"}, {"formula": "Nb3Sn", "space_group": "Pm-3n", "share_of_atoms": 0.32, "formation_energy_eV_per_atom": -0.226, "structure_is_from": "the Materials Project"}, {"formula": "Nb3Au2", "space_group": "I4/mmm", "share_of_atoms": 0.2, "formation_energy_eV_per_atom": -0.193, "structure_is_from": "the Materials Project"}], "energy_above_that_mixture_meV_per_atom": 95}, "notes_on_the_results": {"notes": ["No lower state came from starting with parallel or opposed spins."]}, "run_times": {"relaxation_and_ground_state": ["The learned potential PET-MAD, first guess at the structure, which DFT may not use (10 atoms): 12 s on 4 vCPUs (Intel Xeon).", "Our DFT code, r²SCAN single point, 2 runs (10 atoms): 18 s (180 k-points, light settings) and 21 s (60 k-points, spin-polarised) on 4 vCPUs (AMD EPYC).", "Our DFT code, r²SCAN single point, 10 runs (10 atoms): from 6 s to 15 s (both of those: 180 k-points, spin-polarised, light settings) on 16 vCPUs (AMD EPYC), summing to 1.7 min.", "Our DFT code, r²SCAN relaxation (10 atoms, 210 k-points, 7 steps): 14 s on 16 vCPUs (AMD EPYC).", "Our DFT code, r²SCAN single point with band energies (10 atoms, 252 k-points, bands at 347 k-points): 20 s on 16 vCPUs (Intel Xeon).", "Our DFT code, r²SCAN single point with density of states (10 atoms, 96 k-points, 768-point k-mesh for the density of states): 11 s on 16 vCPUs (AMD EPYC).", "Our DFT code, r²SCAN+SOC single point with density of states (10 atoms, 96 k-points, 768-point k-mesh for the density of states): 36 s on 16 vCPUs (AMD EPYC).", "Together these used 52 vCPU-minutes."]}}